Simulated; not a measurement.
{"formula": "SrZnSbI", "space_group": "R-3m", "property": "Bader charges", "method": {"name": "r²SCAN+rVV10, with Bader's analysis of the density", "program": "our DFT code", "known_error": "In our tests on over 100 crystals, our DFT code's and VASP's mean charges of an element differed by 0.01 e in the median, and by about 0.3 e at most, in perchlorates, where our DFT code's match a calculation with all the electrons."}, "notes": ["A Bader charge is not an oxidation state: in a salt it's usually smaller, and in an alloy it also counts how the atoms share the space.", "Our own script averages the atoms' charges, and gives any maximum of the density on a bond between two like atoms of a non-metal or metalloid to those atoms.", "The values leave out spin–orbit coupling.", "The remaining notes are on the crystal's structure and ground state.", "With spin–orbit coupling a gap in r²SCAN+rVV10 is usually too narrow, so it needn't be nearer the real one than the gap without."], "caution": "The crystal's structure or ground state is in some doubt; see the notes after the results.", "values": {"mean_charges_e": {"Sr": 1.47, "Zn": 0.38, "Sb": -1.09, "I": -0.76}, "mean_basin_volumes_Å3": {"Sr": 20.1, "Zn": 18.2, "Sb": 39.8, "I": 53.7}}, "structure": {"cell": {"a": 4.534, "c": 44.695}, "sites": [["Sr", "6c", 0, 0, 0.0857], ["Zn", "6c", 0, 0, 0.3104], ["Sb", "6c", 0, 0, 0.3725], ["I", "6c", 0, 0, 0.2049]], "relaxed_in": "r²SCAN+rVV10", "starting_structure": "a calculated one from the Alexandria database"}, "ground_state": {"method": "r²SCAN+rVV10", "program": "our DFT code", "energy_above_hull_meV_per_atom": 17, "magnetic_order": "none"}, "notes_on_the_results": {"notes": ["The remaining notes are on the crystal's structure and ground state.", "In r²SCAN+rVV10, a gap as narrow as this crystal's is often half the real one, or less."]}, "run_times": {"this_property": ["Our DFT code, r²SCAN+rVV10 single point with Bader charges (8 atoms, 128 k-points): 29 s on 4 vCPUs (Intel Xeon)."]}}